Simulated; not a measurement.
{"formula": "MnSnO4", "space_group": "Cmmm", "property": "lattice thermal conductivity", "of": {"temperature_K": 600}, "method": {"name": "the phonons' Boltzmann equation with three-phonon, four-phonon and isotope scattering but none by spins, and wave-like tunnelling between branches, on forces from r²SCAN+U", "program": "The DFT code, phono3py 4.13 and FourPhonon 1.3, with our own scripts for the force constants", "known_error": "In our test of r²SCAN near 300 K on 44 crystals that are bonded in three dimensions, it lay typically 13% above single crystals' measured values and 50% above polycrystals', and one in ten was off by a factor of 2. None of those was a metal or a magnet, or held hydrogen."}, "notes": ["The conductivity is a mean over directions, for the perfect lattice as it is at 0 K, whether or not that survives to this temperature.", "The force constants were fitted to the forces in 76 randomly displaced supercells, with Born charges found by perturbation theory with PBEsol+U, on the crystal as relaxed in that, with a U of 3.9 eV on Mn.", "The strongest bonds set the cubic forces' share, which says little of a loosely held atom.", "The carriers' medians are weighted by the heat that each mode carries, and that of the free path needn't be the product of the other two. These medians follow whichever modes still carry the heat, so more scattering can raise them.", "The carriers' speed along a direction is only its part that way, and the figures that name no direction are of the mean.", "Branches are counted from the lowest at each wavevector.", "The phonons' mesh has 2,142 wavevectors, and a listed mode's share of the heat is that of all its equivalent wavevectors together. The modes nearest Γ also stand for the longer waves that the mesh misses, so their shares, and those of the lowest frequencies, depend on the mesh.", "Tunnelling between branches is in the conductivity, and is left out of the shares of the heat and of the medians.", "The crystal is taken as perfectly ordered, and any mixing of its elements on one kind of site, as in a solid solution, would usually lower the conductivity, and greatly if their masses differ widely.", "An element's sites are numbered in the order in which the structure lists them.", "The heat capacity and the diffusivity too are the vibrations' alone.", "Wavevectors q are in the reciprocal axes of the conventional cell.", "The values leave out spin–orbit coupling.", "The remaining notes are on the crystal's structure and ground state.", "In our tests on oxides, the gap in r²SCAN with a U missed measured ones by 0.5 eV on average, and was about as often too wide as too narrow.", "r²SCAN+U can choose the wrong magnetic order, or give one to a crystal that really has none."], "structure": {"cell": {"a": 6.43, "b": 6.527, "c": 3.059}, "sites": [["Mn", "2a", 0, 0, 0], ["Sn", "2c", 0.5, 0, 0.5], ["O", "4g", 0.2937, 0, 0], ["O", "4j", 0, 0.1817, 0.5]], "relaxed_in": "r²SCAN+U (U = 1.7 eV on Mn)", "starting_structure": "a calculated one, made by putting other elements into a structure from the Materials Project or the Crystallography Open Database and relaxing it with the learned potential PET-OMat"}, "values": {"conductivity_W_per_m_K": 17, "conductivity_by_axis_W_per_m_K": {"a": 16, "b": 11, "c": 24}, "isotopically_pure_conductivity_W_per_m_K": 17, "conductivity_in_100_nm_grains_W_per_m_K": 12, "conductivity_by_axis_within_one_100_nm_grain_W_per_m_K": {"a": 11, "b": 7.8, "c": 17}, "frequency_below_which_heat_is_carried_in_100_nm_grains_cm-1": {"50%": 147, "90%": 356}, "percent_of_heat_by_the_lowest_three_branches_in_100_nm_grains": 59, "lattice_thermal_diffusivity_mm2_per_s": 4.9, "isochoric_heat_capacity_MJ_per_m3_K": 3.53, "heat_carriers": {"median_free_path_nm": 24, "median_speed_km_per_s": 4.1, "median_lifetime_ps": 5.8, "percent_of_heat_capacity_that_carries_half_the_heat": 2.0}, "heat_carriers_along_the_best_direction": {"median_speed_km_per_s": 3.6, "median_lifetime_ps": 4.0, "percent_of_heat_capacity_that_carries_half_the_heat": 1.8}, "heat_carriers_along_the_worst_direction": {"median_speed_km_per_s": 3.0, "median_lifetime_ps": 6.6, "percent_of_heat_capacity_that_carries_half_the_heat": 0.68}, "frequency_below_which_heat_is_carried_cm-1": {"50%": 117, "90%": 298}, "percent_of_heat_by_frequency_cm-1": {"0 to 50": 14, "50 to 100": 28, "100 to 150": 22, "150 to 200": 10, "200 to 250": 9, "250 to 300": 8, "300 to 350": 3, "350 to 400": 2, "400 to 450": 1, "over 450": 5}, "percent_of_heat_by_branch": {"1": 26, "2": 24, "3": 21, "4": 7, "5": 6, "6": 5, "7 to 18": 13}, "modes_that_carry_the_most_heat": [{"branch": 3, "at": "q = (0, 0, 1/17)", "equivalent_wavevectors": 2, "frequency_cm-1": 55, "speed_km_per_s": 8.5, "lifetime_ps": 48, "percent_of_heat": 2.3}, {"branch": 2, "at": "q = (0, 0, 1/17)", "equivalent_wavevectors": 2, "frequency_cm-1": 31, "speed_km_per_s": 4.7, "lifetime_ps": 120, "percent_of_heat": 1.7}, {"branch": 2, "at": "q = (1/9, 0, 0)", "equivalent_wavevectors": 2, "frequency_cm-1": 28, "speed_km_per_s": 4.8, "lifetime_ps": 120, "percent_of_heat": 1.6}, {"branch": 1, "at": "q = (1/9, 1/7, 1/17)", "equivalent_wavevectors": 8, "frequency_cm-1": 45, "speed_km_per_s": 4.0, "lifetime_ps": 44, "percent_of_heat": 1.5}, {"branch": 3, "at": "q = (1/9, 0, 1/17)", "equivalent_wavevectors": 4, "frequency_cm-1": 74, "speed_km_per_s": 8.4, "lifetime_ps": 18, "percent_of_heat": 1.4}, {"branch": 3, "at": "q = (1/9, 1/7, 1/17)", "equivalent_wavevectors": 8, "frequency_cm-1": 84, "speed_km_per_s": 7.5, "lifetime_ps": 12, "percent_of_heat": 1.4}, {"branch": 2, "at": "q = (1/9, 0, 1/17)", "equivalent_wavevectors": 4, "frequency_cm-1": 43, "speed_km_per_s": 4.8, "lifetime_ps": 51, "percent_of_heat": 1.3}, {"branch": 2, "at": "q = (0, 1/7, 0)", "equivalent_wavevectors": 2, "frequency_cm-1": 29, "speed_km_per_s": 3.9, "lifetime_ps": 110, "percent_of_heat": 1.2}], "heat_capacity_weighted_anharmonic_linewidth_percent_of_frequency": 1.9, "cubic_forces_at_classical_thermal_displacements_percent_of_harmonic": 19, "four_phonon_percent_of_heat_carrying_phonons_scattering": 9, "tunnelling_percent_of_conductivity": 3}, "ground_state": {"method": "r²SCAN+U", "program": "dft", "energy_above_hull_meV_per_atom": 57, "magnetic_order": "antiferromagnetic"}, "notes_on_the_results": {"notes": ["The forces are those of the antiferromagnetic state that was calculated, at 0 K. Its spins then have less symmetry than the crystal, so the fit averages the force constants over their domains, and misses the harmonic forces by 1.0%. Heat that the spins carry is left out, and so is their scattering of phonons. That scattering would lower the lattice's part, above all where the spins are disordered. In our test at 300 K, MnF₂, MnO and MnTe, and NiO and Fe₂O₃ with a U, came out at 0.7 to 1.4 times their measured conductivities, but Cr₂O₃ at 3.4 times.", "The conductivity would be 10% higher without four-phonon scattering, and unchanged in the relaxation-time approximation.", "Our own correction for the longest sound waves, which phono3py's mesh samples poorly, gives 9% of the conductivity.", "The grains' walls are taken to scatter every phonon. The conductivity in grains includes 0.43 W/(m K) of tunnelling, which was calculated again with the walls' scattering added to the modes' widths. The values by axis within one grain include tunnelling.", "By the fitted force constants, the lowest optical mode at Γ is 112 cm⁻¹, with 100% of its kinetic energy on O (55% on O1 and 45% on O2); and the lowest mode of the waves that double the cell, at q = (1, 0, 1/2), is 95 cm⁻¹, moving the atoms mostly along a, with 81% of its kinetic energy on Sn and 19% on O (10% on O2). A mode can be low because its atoms are heavy, so these shares needn't show which atom is held most loosely.", "A separate calculation of its harmonic spectrum, by frozen waves, found no imaginary mode at its own wavevectors.", "The remaining notes are on the crystal's structure and ground state.", "The crystal lies 57 meV per atom above another structure of this formula, one from our own calculations in space group Pbcn."]}, "run_times": {"this_property": ["Drawing of randomly displaced supercells: 2 s on 4 vCPUs (AMD EPYC).", "r²SCAN+U single point, 80 runs (spin-polarised): from 10 s (36 atoms, 16 k-points) to 47 s (60 atoms, 3×3×3 k-mesh) on 16 vCPUs, summing to 26 min.", "PBEsol+U single point, 3 runs (12 atoms, spin-polarised): from 7 s (72 k-points) to 15 s (288 k-points) on 4 vCPUs (AMD EPYC), summing to 36 s.", "PBEsol+U relaxation (12 atoms, 140 k-points, spin-polarised, 7 steps): 11 s on 16 vCPUs (AMD EPYC).", "PBEsol+U single point with band energies, 2 runs (12 atoms, 288 k-points, spin-polarised): 7 s (bands at 21 k-points) and 8 s (bands at 263 k-points) on 16 vCPUs (AMD EPYC).", "PBEsol+U single point with band energies (12 atoms, 288 k-points, bands at 10 k-points, spin-polarised): 13 s on 4 vCPUs (AMD EPYC).", "PBEsol+U DFPT permittivity and Born charges with their ground state (12 atoms, 180 k-points, further k-points of its own for the field's response, spin-polarised): 69 s on 16 vCPUs (AMD EPYC).", "phono3py and FourPhonon, phonon Boltzmann transport with three-phonon scattering and randomly sampled four-phonon processes, after a fit of force constants to given forces (6 atoms, 2,142 three-phonon q-points): 3.9 min on 16 vCPUs (Intel Xeon).", "Together these used 8.4 vCPU-hours."]}}